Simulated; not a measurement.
{"formula": "K3In3SnS8", "space_group": "R-3m", "property": "refractive index and optical absorption", "method": {"name": "r²SCAN+rVV10 by independent particles, moved to HSE06's gap, without excitons, local fields, phonons or spin–orbit coupling", "program": "dft", "known_error": "In our tests on 54 crystals with direct gaps over 1.2 eV, it missed the refractive index measured below the gap by 3% on average, while Abbe numbers were about a quarter too high, and absorption near the edge was often only half the measured."}, "notes": ["The onsets share the error of HSE06's gap. In our tests on 150 semiconductors to which it gave 1 to 4 eV, HSE06 missed the measured gap by 0.3 eV on average, and was up to about 1 eV too narrow in ionic ones.", "The remaining notes are on the crystal's structure and ground state.", "The gap in r²SCAN+rVV10 is typically 20 to 30% too narrow, by our tests."], "values": {"refractive_index_at_long_wavelengths": 2.27, "electronic_permittivity": 5.15, "refractive_index_at_589_nm": 2.38, "refractive_index_at_589_nm_by_polarisation": {"across c": 2.43, "along c": 2.28}, "birefringence_at_long_wavelengths": 0.116, "birefringence_at_589_nm": 0.147, "abbe_number": null, "onset_of_direct_absorption_at_1_per_μm_eV": 2.94, "onset_above_band_gap_eV": 0.61, "onset_of_direct_absorption_at_10_per_μm_eV": 4.07, "direct_absorption_at_589_nm_per_μm": 0, "efficiency_of_an_ideal_solar_cell_0.5_μm_thick_by_direct_absorption_percent": 5.2}, "structure": {"cell": {"a": 7.618, "c": 22.252}, "sites": [["K", "9d", 0.5, 0, 0.5], ["In", "9e", 0.5, 0, 0], ["Sn", "3a", 0, 0, 0], ["S", "6c", 0, 0, 0.2686], ["S", "18h", 0.1635, 0.8365, 0.0646]], "relaxed_in": "r²SCAN+rVV10", "starting_structure": "a calculated one from the Alexandria database"}, "ground_state": {"method": "r²SCAN+rVV10", "program": "dft", "energy_above_hull_meV_per_atom": 6, "magnetic_order": "none"}, "notes_on_the_results": {"notes": ["Every transition is moved up by 0.60 eV, which makes the least direct gap 2.50 eV, as in HSE06. The band gap in HSE06 is 2.33 eV, and without phonons nothing is absorbed between the two.", "The transition across r²SCAN+rVV10's least direct gap, at Γ, is forbidden or nearly so: its Kane energy 2|p|²/m is under 0.01 eV. The first transition at that point whose mean Kane energy is 1 eV or more lies 1.27 eV higher.", "Direct absorption that is under 1 per μm, but can still matter in a thick piece, begins at the least direct gap of 2.50 eV.", "Some polarisation reaches 1 per μm at 2.84 eV, and at 3.04 eV all of them do, a spread of 0.20 eV. By axis, it is first reached at 2.84 eV across c and 3.04 eV along c.", "Up to 10 eV, the mean ε₂, smoothed by 0.1 eV, has peaks of 8.6 at 5.6 eV, 10 at 6.5 eV and 8.2 at 8.2 eV.", "The mean index rises by 0.0986 from 656 to 486 nm, for an Abbe number of 14.0, which doesn't count, since the crystal absorbs at or near those wavelengths.", "Sunlight (AM1.5G) offers 8.4 mA/cm² above the band gap of 2.33 eV, of which a film 500 nm thick on a mirror, with no reflection at its front, absorbs 2.8 by direct transitions. With only the radiative loss of a perfect absorber with that gap, a film's efficiency would be 5.2%."]}, "run_times": {"this_property": ["HSE06 single point with band energies (15 atoms, 25 k-points, bands at 4 k-points): 37 s on 16 vCPUs (Intel Xeon).", "r²SCAN+rVV10 single point with independent-particle optics (15 atoms, 4×4×4 k-mesh, 133 bands, k·p interpolation between the k-points): 1.9 min on 4 vCPUs (Intel Xeon).", "r²SCAN+rVV10 single point with independent-particle optics (15 atoms, 4×4×4 k-mesh, 1 k-point for the optics, 27 empty bands): 65 s on 4 vCPUs (Intel Xeon).", "Together these used 22 vCPU-minutes."]}}